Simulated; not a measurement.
{"formula": "Fr2PtSb2", "space_group": "Cmcm", "property": "electric field gradients and quadrupole couplings", "method": {"name": "r²SCAN+rVV10", "program": "dft", "known_error": "In our tests on 74 crystals, 83 quadrupole couplings of various elements lay typically 10% from the measured ones, and within 25% four times in five, though small ones can be far off."}, "notes": ["The gradients are for atoms at rest. Vzz is the tensor's principal value of largest size. A coupling is the size of eQVzz/h, for the isotope's tabulated quadrupole moment Q (Stone, IAEA, INDC(NDS)-0833, 2021). A site's number counts its element's sites in the structure's order.", "Spin–orbit coupling is left out, which can move the gradients at and beside Pt and Sb. In our tests it moved some heavy elements' by next to nothing, and Bi's in Bi₂Se₃ by over half.", "We haven't compared a gradient at Fr1 and Fr2 with measurement, so the known error doesn't cover it.", "The remaining notes are on the crystal's structure and ground state.", "Nearly all the compounds of Fr from which the hull is built are copies of like elements' compounds, so a missing competing phase is likelier than usual.", "Without spin–orbit coupling, a narrow gap in r²SCAN+rVV10 of a compound of Sb, Te, Hg or Tl can be too wide as well as too narrow."], "structure": {"cell": {"a": 7.619, "b": 15.143, "c": 6.943}, "sites": [["Fr", "4c", 0, 0.199, 0.25], ["Fr", "4c", 0, 0.6046, 0.25], ["Pt", "4a", 0, 0, 0], ["Sb", "8g", 0.184, 0.9039, 0.25]], "relaxed_in": "r²SCAN+rVV10", "starting_structure": "a guess, made by putting other elements into another crystal's structure, with its cell estimated from like compounds, by learned potentials and a fit to DFT's volumes"}, "values": {"sites": {"Fr1": {"Vzz_1e21_V_per_m2": 18.6, "asymmetry": 0.7}, "Fr2": {"Vzz_1e21_V_per_m2": -3.17, "asymmetry": 0.46}, "Pt": {"Vzz_1e21_V_per_m2": null}, "Sb": {"Vzz_1e21_V_per_m2": 22.4, "asymmetry": 0.26, "Vzz_axis": "at 72° to its shortest bond (to Pt)", "isotope": "121Sb", "quadrupole_coupling_size_MHz": 295, "highest_NQR_line_MHz": 87.3}}}, "ground_state": {"method": "r²SCAN+rVV10", "program": "dft", "energy_above_hull_meV_per_atom": 0, "magnetic_order": "none"}, "notes_on_the_results": {"notes": ["In 10²¹ V/m², Vzz comes out as +18.1 (asymmetry 0.36) at Pt. That isn't given as a value, since it's what is left of large parts that cancel, on which our codes have disagreed.", "By Löwdin's projections, Sb's p orbital along the axis of Vzz holds 1.07 electrons, and the two across it 1.36 each on average. These counts move charge from anions to cations, so they compare only between sites with like neighbours, and to about 0.03 electron. In our tests such counts followed large changes of a gradient, but not always those of about 10%."]}, "run_times": {"this_property": ["r²SCAN+rVV10 single point with electric field gradients (10 atoms, 90 k-points): 50 s on 4 vCPUs (Intel Xeon).", "r²SCAN+rVV10 single point (10 atoms, 90 k-points): 65 s on 4 vCPUs (Intel Xeon).", "Together these used 7.7 vCPU-minutes."]}}